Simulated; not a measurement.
{"formula": "LiSrBS3", "space_group": "Pnma", "property": "spin–orbit splittings at the band edges", "method": {"name": "r²SCAN with spin–orbit coupling", "program": "dft", "known_error": "In our tests on 11 semiconductors with no atom heavier than tellurium, r²SCAN's split-off energies were typically 5% under the measured ones (in Carrier and Wei, arXiv:cond-mat/0403409), while its gaps are usually too narrow, and its spin splittings have had only one test against measurement (Sakano et al., arXiv:1205.3005)."}, "notes": ["The bands, and so the gap, were made self-consistent with spin–orbit coupling, with no atom moved.", "The crystal has an inversion, which with time reversal keeps every level twofold, so no band's spins are split.", "Coordinates of k are in the reciprocal axes of the conventional cell.", "The remaining notes are on the crystal's structure and ground state.", "The gap in r²SCAN is typically 20 to 30% too narrow, by our tests."], "values": {"r²SCAN_gap_without_the_coupling_eV": 2.76, "r²SCAN_gap_with_the_coupling_eV": 2.76, "valence_top_at": "near k = (0.25, 0, 0)", "conduction_bottom_at": "Γ", "valence_spin_splitting_meV": 0, "valence_spin_splitting_coefficient_α_eV_Å": 0, "conduction_spin_splitting_meV": 0, "conduction_spin_splitting_coefficient_α_eV_Å": 0}, "structure": {"cell": {"a": 7.554, "b": 9.118, "c": 7.071}, "sites": [["Li", "4a", 0, 0, 0], ["Sr", "4c", 0.1422, 0.25, 0.4725], ["B", "4c", 0.2135, 0.25, 0.0385], ["S", "4c", 0.023, 0.25, 0.878], ["S", "8d", 0.1969, 0.5793, 0.6321]], "relaxed_in": "r²SCAN", "starting_structure": "a measured one from the Crystallography Open Database"}, "ground_state": {"method": "r²SCAN", "program": "dft", "energy_above_hull_meV_per_atom": 0, "magnetic_order": "none"}, "notes_on_the_results": {"notes": ["Without the coupling, neither edge is a threefold level that lies clear of the other bands, so no split-off energy is given."]}, "run_times": {"this_property": ["r²SCAN+SOC single point with band energies (24 atoms, 24 k-points, with a search for the band edges over many further k-points): 63 s on 16 vCPUs (AMD EPYC)."]}}